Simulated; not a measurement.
{"formula": "CuSc0.1Ga0.9O2", "space_group": "R-3m", "property": "random alloy", "of": {"alloy": "CuSc1-xGaxO2", "x": 0.9}, "method": {"name": "r²SCAN on a special quasirandom cell of 120 atoms, at 0 K and without the entropy of mixing; the gap is HSE06's without spin–orbit coupling, self-consistent on one k-point, plus what a dense mesh adds in the end members, and with degenerate band edges averaged", "program": "The DFT code, and icet 4.0 for the arrangement", "known_error": "In our tests on 80 compounds of Cu or Ag, HSE06 missed the measured gap by 0.35 eV on average, and was usually too narrow."}, "notes": ["In our tests two codes' mixing energies differed by up to 1.3 meV per atom, which here would be 0.06 eV in the interaction parameter.", "The cell holds only 3 Sc atoms, so it is a rough stand-in for a random alloy, above all for the bowing.", "The distances are means over each shared site's 6 nearest atoms.", "r²SCAN binds monovalent Cu in oxides too weakly against divalent Cu and the metal, by about 0.1 eV for each Cu atom in our test against measurement. So it makes Cu₂O unstable against CuO and Cu, though the real one is stable.", "Coordinates of k are in the reciprocal axes of the conventional cell."], "values": {"band_gap_eV": 2.56, "band_gap_with_spin_orbit_eV": 2.55, "gap_type": "indirect", "valence_top_at": "near k = (0.27, 0.33, 1.48)", "conduction_bottom_at": "Γ", "least_direct_gap_at_the_points_calculated_eV": 3.97, "bowing_at_this_x_eV": 0.61, "end_members_gaps_in_this_structure_eV": {"CuScO2": 3.6, "CuGaO2": 2.45}, "mixing_energy_meV_per_atom": 10.1, "interaction_parameter_eV_per_shared_site": 0.448, "formation_energy_eV_per_atom": -1.608, "density_g_per_cm3": 6.11, "volume_Å3_per_atom": 11.07, "volume_above_vegards_law_percent": 0.0, "mean_nearest_neighbour_distances_Å": {"Sc–O": 2.09, "Ga–O": 1.99}}, "structure": {"cell": {"a": 2.991, "c": 17.143}, "sites": [["Cu", "3a", 0, 0, 0], [{"Sc": 0.1, "Ga": 0.9}, "3b", 0, 0, 0.5], ["O", "6c", 0, 0, 0.1077]], "relaxed_in": "r²SCAN", "starting_structure": "one between the relaxed CuScO2 and CuGaO2, both begun in the structure of CuScO2, which is a measured one from the Crystallography Open Database"}, "ground_state": {"method": "r²SCAN", "program": "dft", "energy_above_hull_meV_per_atom": 10}, "notes_on_the_results": {"notes": ["The bowing is of the gap from near k = (0.27, 0.33, 1.48) to Γ, which is 4.12 eV in CuScO2 and 2.45 in CuGaO2.", "The structure is the supercell's average, in CuScO2's symmetry, and the atoms lie up to 0.13 Å from its sites. A learned potential took the relaxation's first steps, and DFT finished it.", "The formation energy is relative to fcc Cu, α-Ga, hcp Sc (ferromagnetic in r²SCAN, unlike the real metal; the moments lower that metal by about 40 meV per Sc atom) and O₂ molecules."]}, "run_times": {"this_property": ["r²SCAN single point, 2 runs (4 atoms): 4 s (196 k-points, spin-polarised) and 4 s (864 k-points) on 4 vCPUs (AMD EPYC).", "r²SCAN relaxation (4 atoms, 196 k-points, 5 steps): 4 s on 4 vCPUs (AMD EPYC).", "r²SCAN single point with band energies, 3 runs (4 atoms, 196 k-points): from 3 s (bands at 31 k-points) to 4 s (bands at 150 k-points) on 4 vCPUs (AMD EPYC), summing to 10 s.", "The learned potential PET-MAD, first guess at the structure, which DFT may not use (4 atoms): 11 s on 4 vCPUs (AMD EPYC).", "r²SCAN single point, 5 runs (4 atoms): from 5 s (256 k-points, spin-polarised) to 7 s (240 k-points) on 4 vCPUs (AMD EPYC), summing to 30 s.", "r²SCAN relaxation, 3 runs (4 atoms): from 5 s (196 k-points, 2 steps) to 7 s (256 k-points, 5 steps) on 4 vCPUs (AMD EPYC), summing to 18 s.", "r²SCAN relaxation (120 atoms, 2×2×2 k-mesh, 3 steps): 62 s on 16 vCPUs (AMD EPYC).", "r²SCAN single point with band energies, 4 runs (4 atoms): from 4 s (256 k-points, bands at 25 k-points) to 7 s (256 k-points, bands at 155 k-points) on 4 vCPUs (AMD EPYC), summing to 21 s.", "r²SCAN single point with band energies (120 atoms, 1 k-point, bands at 25 k-points): 2.6 min on 16 vCPUs (AMD EPYC).", "The learned potential PET-MAD, relaxations of the shaken end members, with the choice of their supercell (120 atoms): 66 s on 4 vCPUs (AMD EPYC).", "HSE06 single point with band energies, 4 runs (4 atoms, bands at 7 k-points): from 8 s (30 k-points) to 15 s (432 k-points) on 16 vCPUs (AMD EPYC), summing to 44 s.", "icet and the learned potential PET-MAD, search for a special quasirandom structure, and its relaxation to start DFT from (120 atoms): 45 s on 4 vCPUs (AMD EPYC).", "r²SCAN+SOC single point with band energies, 2 runs (4 atoms, 30 k-points, bands at 7 k-points): 6 to 7 s each on 4 vCPUs (AMD EPYC).", "HSE06 single point with unfolded bands (120 atoms, 1 k-point, bands at 6 k-points): 70 min on 16 vCPUs (AMD EPYC).", "Together these used 20 vCPU-hours.", "Its runs, timed or not, include those on its pure end members."]}}